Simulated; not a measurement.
{"formula": "La2MgNi16", "space_group": "R3m", "property": "magnetocrystalline anisotropy and orbital moments", "method": {"name": "r²SCAN with spin–orbit coupling, in the projected form, by second variation, summed by tetrahedra, without the spins' canting", "program": "dft", "known_error": "On 20 ferromagnetic metals in our tests, given their measured structures and orders, it had the measured easy direction for 16 and the anisotropy constant within a factor of two for 10, but another order can reverse its sign. r²SCAN has no unique form for spins that can tilt. On 60 random magnets with small cells, in the DFT code but with smearing, older PAW data and coarser k-meshes, the spin–orbit part in its multicollinear form, which we trust less, differed from the projected form's by a median of 21%, and had the other sign for 6."}, "notes": ["The anisotropy field is 2K/M, the magnetic hardness is √(K/μ₀M²), and the bound on the energy product is for a coercivity as large as that field.", "The anisotropy is for 0 K, and includes the dipolar energy. We haven't tested the orbital moments against measurements.", "An element's sites are numbered as they come in the structure.", "The remaining notes are on the crystal's structure and ground state.", "r²SCAN can give a metal moments that are too large, or that the real one lacks, and can choose the wrong order."], "structure": {"cell": {"a": 8.389, "c": 12.143}, "sites": [["La", "3a", 0, 0, 0], ["La", "3a", 0, 0, 0.3103], ["Mg", "3a", 0, 0, 0.5682], ["Ni", "3a", 0, 0, 0.7633], ["Ni", "9b", 0.164, 0.836, 0.8348], ["Ni", "9b", 0.1681, 0.8319, 0.1493], ["Ni", "9b", 0.1689, 0.8311, 0.4915], ["Ni", "18c", 0.0405, 0.3741, 0.326]], "relaxed_in": "r²SCAN", "starting_structure": "a calculated one from the Alexandria database"}, "values": {"anisotropy_constant_MJ_per_m3": 0.97, "anisotropy_energy_meV_per_magnetic_atom": 0.093, "easy_axis": "c", "direction_is_clear_of_the_k_point_error": true, "anisotropy_field_T": 7.5, "magnetic_hardness_parameter": 3.41, "bound_on_the_energy_product_kJ_per_m3": 21, "spin_magnetisation_T": 0.32, "orbital_moments_μB": {"spins along c": {"La1": -0.011, "La2": -0.011, "Ni1": 0.061, "Ni2": 0.032, "Ni3": 0.036, "Ni4": 0.041, "Ni5": 0.045}, "spins along a": {"La1": -0.008, "La2": -0.008, "Ni1": 0.036, "Ni2": 0.035, "Ni3": 0.033, "Ni4": 0.035, "Ni5": 0.045}}}, "ground_state": {"method": "r²SCAN", "program": "dft", "energy_above_hull_meV_per_atom": 30, "magnetic_order": "ferromagnetic"}, "notes_on_the_results": {"notes": ["Spin–orbit coupling is added to the collinear state by second variation. In r²SCAN the spin moments within atomic spheres are La1 −0.10, La2 −0.11, Ni1 0.49, Ni2 0.49, Ni3 0.48, Ni4 0.53, Ni5 0.56 μB.", "The easy axis is c. Spins at right angles to it, along a, cost 0.093 meV per magnetic atom more, so K = 0.97 MJ/m³, to within about 0.11 from the k-points and how they are summed.", "In meV per magnetic atom, the energy along a less that along c is made of +0.071 from spin–orbit coupling in second variation with smearing, +0.022 from removing the smearing and +0.001 from the dipolar fields between the atoms (without a sample's shape). Half the change in each element's spin–orbit energy is La +0.008, Mg +0.000, Ni +0.062. That splits what two elements cause together equally between them, and would add up to the first part if second order were exact.", "Orbital moments are means over a site's atoms, projected on orthogonalised (Löwdin) atomic orbitals, in second variation, and positive where parallel to the atom's spin.", "The dipolar part is summed over the spin density of the run without spin–orbit coupling. It leaves out each atom's field on itself, taking an atom to be all the points that lie nearest to it.", "In its projected form, r²SCAN sees the spin density only along the direction that is being tested, so a tilt of the spins away from that direction has no exchange field. Symmetry lets the spins cant when they lie along some of these directions. The projected form leaves out the energy of that canting, which can exceed the whole anisotropy, and reverse its sign.", "The finest k-mesh has 4,725 points. The directions' energies are summed on it by tetrahedra, which have no smearing but converge more slowly with the k-mesh. The density, the spin and orbital moments and the elements' shares have a Gaussian smearing of 0.1 eV. The PAW data and the cutoff, of 528 eV, are the defaults of the DFT code."]}, "run_times": {"this_property": ["r²SCAN single point (19 atoms, 175 k-points, spin-polarised): 48 s on 8 vCPUs (Intel Xeon).", "NumPy and SciPy, dipolar sum over the spin density: 8 s on 8 vCPUs (Intel Xeon).", "r²SCAN single point with force-theorem magnetic anisotropy, continued from the converged state, 2 runs (19 atoms, 175 k-points, spin-polarised): 7.7 min (1,400-point k-mesh for the non-self-consistent bands) and 18 min (4,725-point k-mesh for the non-self-consistent bands) on 8 vCPUs (Intel Xeon).", "Together these used 3.6 vCPU-hours."]}}